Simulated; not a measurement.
{"formula": "Cr2GaC", "space_group": "P6_3/mmc", "property": "surface energy and work function", "of": {"face": "(0 0 0 1)", "terminations": ["Cr, with C at 1.04 Å beneath it as cut", "Ga, with Cr at 2.08 Å beneath it as cut"]}, "method": {"name": "r²SCAN on a slab", "program": "dft", "known_error": "In our r²SCAN tests on four faces of Fe and Ni, work functions were 0.25 to 1.0 eV too low, and Fe's mean surface energy matched measurement; other magnets' are untested."}, "notes": ["The slab was started in the crystal's magnetic order, and no other was tried at the face.", "The surface stress is rough: in our test on one face of a metal, it went from 0.8 to 1.9 N/m with the mesh and the thickness.", "The moments are sizes, for each element's outermost atoms, however deep those lie. Each is within a sphere whose radius is about 0.4 of its atom's shortest bond, so a change in that bond at the face changes the value by that alone.", "The cut breaks 39.4 Cr–Ga (2.69 Å) bonds per nm², for the two new faces together.", "The slab's two sides differ, so its energy and stress are their means, and any pair of numbers is in the order of the terminations.", "The slab is bare and stoichiometric. A learned potential (PET-OMat) chose its cut and starting positions, from which r²SCAN relaxed it, with its middle held. A reconstruction may have been missed, and no other thickness was tried.", "The remaining notes are on the crystal's structure and ground state.", "r²SCAN can give a metal moments that are too large, or that the real one lacks, and can choose the wrong order."], "structure": {"cell": {"a": 2.963, "c": 12.474}, "sites": [["Cr", "4f", "1/3", "2/3", 0.5834], ["Ga", "2c", "1/3", "2/3", 0.25], ["C", "2a", 0, 0, 0]], "relaxed_in": "r²SCAN", "starting_structure": "a calculated one from the Materials Project", "slab": {"atoms": 8, "thickness_A": 12.5, "surface_cell": {"a": 2.96, "b": 2.96, "gamma": 120.0}}}, "values": {"mean_surface_energy_J_per_m2": 2.07, "work_function_eV": [4.09, 4.88], "mean_tensile_surface_stress_averaged_over_directions_N_per_m": -0.3, "outer_atoms_move_out_from_slab_middle_A": [{"Cr": -0.01}, {"Ga": 0.1}], "moment_within_spheres_of_topmost_atoms_μB": [{"Cr": 2.55}, {"Cr": 2.0}], "their_moment_within_spheres_in_the_crystal_μB": [{"Cr": 1.84}, {"Cr": 1.84}]}, "ground_state": {"method": "r²SCAN", "program": "dft", "energy_above_hull_meV_per_atom": 0, "magnetic_order": "antiferromagnetic"}, "run_times": {"this_property": ["The learned potential PET-OMat, first guess at the structure, which DFT may not use (8 atoms): 8 s on 4 vCPUs (Intel Xeon).", "The learned potential PET-OMat, screening and relaxations of candidate slabs, 3 runs (at most 96 atoms): from 22 s (1 face) to 2.3 min (13 faces) on 16 vCPUs (Intel Xeon), summing to 3.6 min.", "r²SCAN relaxation in a fixed cell, 3 runs (spin-polarised, cell with vacuum): from 27 s (8 atoms, 169 k-points, 4 steps) to 15 min (40 atoms, 39 k-points, 5 steps) on 16 vCPUs, summing to 29 min.", "r²SCAN single point, 5 runs (spin-polarised): from 49 s (8 atoms, 2,166 k-points) to 30 min (40 atoms, 95 k-points, cell with vacuum) on 16 vCPUs (AMD EPYC), summing to 48 min.", "r²SCAN single point (8 atoms, 361 k-points, spin-polarised, cell with vacuum): 90 s on 4 vCPUs (Intel Xeon).", "Together these used 22 vCPU-hours.", "These runs were for 3 cuts of its faces together."]}}